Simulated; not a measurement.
{"material": "amorphous La₀.₇B₀.₃O₁.₅ on GaAs", "family": "amorphous insulators on silicon, germanium and other cubic channels", "design": {"channel": "GaAs", "host": "La", "guest": "B", "share": 0.3, "nitrogen": 0}, "what": "one periodic stack of amorphous La₀.₇B₀.₃O₁.₅ and GaAs(001), with two interfaces", "formula": "Ga48La35As40B15O87", "method": "A stack is periodic, with two abrupt interfaces on GaAs(001), and has no native oxide, interlayer, hydrogen or fixed charge. Both of the channel's faces end in Ga. The insulator has just enough extra anions to take the electrons of the faces' cut bonds. The insulator was melted and quenched between the faces by the learned potential PET-MAD, with every mass set to 25 u, under restraints that keep the channel whole, its back bonds free of anions, the anions apart and the film unpolarised. Then r²SCAN relaxed it for up to about eight steps at one k-point, with the channel's inner planes held, and lined up the two sides by the potentials at their atoms. The insulator's edges are medians over 6 cells of the glass alone, which PET-MAD quenched and r²SCAN relaxed. They are from PBE0 with 1/ε∞ of exact exchange, in one snapshot of PET-MAD's zero-point and 300 K vibrations. The channel's edges are HSE06's at r²SCAN's lattice, with the valence edge raised as spin–orbit coupling raises r²SCAN's. The code is our DFT code, but for the channel's lattice and spin–orbit shift and the glass's ε∞, which are VASP's.", "check_against_measurements": {"summary": "This method failed its check, against internal photoemission from one group on 12 channels and photoemission from seven groups on silicon. Between channels, a change in the insulator's conduction edge over the channel's valence edge was 0.68 eV off (root mean square), where 0.5 was allowed and predicting no change gives 0.70. A change of insulator was 0.69 eV off for electrons, against 0.64, and 0.87 for holes, against 0.92. Without silica, both were about twice as far off as predicting no change. Against internal photoemission, the conduction edges of insulators other than silica lay 0.5 eV too low on silicon, on average, and 0.5 eV too high on germanium. Barriers for holes were 0.7 eV too high on average, and Al₂O₃'s and HfO₂'s on silicon 0.9 to 2.3 eV too high. Nine of the alloy channels weren't compared, SiGe among them. The channel's gap, which the barrier for electrons subtracts, is unchecked, as are the density, the permittivity and the bonds.", "properties": {}}, "caveats": ["The potential feels no long-range field, and it sets where the ions near the interface end up, and so the interface's dipole. Melting eight pairs again in r²SCAN moved their mean barriers by up to 0.7 eV, and the standard errors leave that out.", "A stack has a gap if r²SCAN gives it over 0.3 eV at its one k-point. The others are averaged in, and the mean is unsound if they are the majority.", "By our own rule, a cell is partly crystallised if its cations' strongest Bragg peak is over half a perfect crystal's. Glassy ones have 0.15 to 0.4 of it, and some lie between.", "The hybrid's gaps of these glasses can miss those of real films by about 2 eV either way. Silica's is 9.9 eV against a measured 8.9 (Afanas'ev and Stesmans, 2000)."], "against_photoemission": "This very pair wasn't compared. In the check's AlLaO₃ on GaAs, the insulator's conduction edge over the channel's valence edge is 0.48 eV above one group's measured value, and the barrier for holes is 0.13 eV below what follows from that group's gap of the insulator. This design may miss by another amount.", "this_stack": {"electron_barrier_ev": 2.465, "hole_barrier_ev": 2.304, "r2scan_gap_at_one_k_point_ev": 1.836}, "mean_of_all_stacks": {"electron_barrier_ev": 2.252, "hole_barrier_ev": 2.517, "percent_with_a_gap": 100.0}, "partly_crystallised": false, "strongest_bragg_peak_of_the_cations": 0.203, "mean_atom_of_the_channel_faces": {"bonds_to_insulator_anions": 1.938, "bonds_to_insulator_cations": 0.0, "bonds_along_the_face": 0.0, "share_with_under_four_bonds": 0.062}, "largest_force_left_ev_angstrom": 0.216, "quench_ps": 14.1, "structure_from_learned_potential": {"lattice_angstrom": [[11.336, 0.0, 0.0], [0.0, 11.336, 0.0], [0.0, 0.0, 32.757]], "sites_fractional": [["Ga", 0.0084, 0.0244, 0.4448], ["Ga", 0.2294, 0.2226, 0.4366], ["Ga", 0.9634, 0.4632, 0.4351], ["Ga", 0.2526, 0.7579, 0.4347], ["Ga", 0.5408, 0.0334, 0.434], ["Ga", 0.7475, 0.2575, 0.4198], ["Ga", 0.5232, 0.517, 0.4293], ["Ga", 0.7416, 0.7286, 0.4347], ["As", 0.1234, 0.3702, 0.3942], ["As", 0.3778, 0.1226, 0.392], ["As", 0.117, 0.8825, 0.3963], ["As", 0.378, 0.632, 0.391], ["As", 0.6165, 0.3794, 0.3828], ["As", 0.8846, 0.1216, 0.3896], ["As", 0.6333, 0.8764, 0.3936], ["As", 0.8787, 0.6202, 0.3906], ["Ga", 0.0038, 0.2516, 0.3464], ["Ga", 0.2492, 0.9982, 0.3483], ["Ga", 0.0018, 0.7507, 0.3482], ["Ga", 0.2495, 0.5004, 0.3487], ["Ga", 0.4926, 0.2455, 0.3446], ["Ga", 0.7539, 0.9993, 0.347], ["Ga", 0.5026, 0.7545, 0.3471], ["Ga", 0.753, 0.5044, 0.3447], ["As", 0.125, 0.125, 0.3028], ["As", 0.375, 0.375, 0.3028], ["As", 0.125, 0.625, 0.3028], ["As", 0.375, 0.875, 0.3028], ["As", 0.625, 0.125, 0.3028], ["As", 0.875, 0.375, 0.3028], ["As", 0.625, 0.625, 0.3028], ["As", 0.875, 0.875, 0.3028], ["Ga", 0.0, 0.0, 0.2596], ["Ga", 0.25, 0.25, 0.2596], ["Ga", 0.0, 0.5, 0.2596], ["Ga", 0.25, 0.75, 0.2596], ["Ga", 0.5, 0.0, 0.2596], ["Ga", 0.75, 0.25, 0.2596], ["Ga", 0.5, 0.5, 0.2596], ["Ga", 0.75, 0.75, 0.2596], ["As", 0.125, 0.375, 0.2163], ["As", 0.375, 0.125, 0.2163], ["As", 0.125, 0.875, 0.2163], ["As", 0.375, 0.625, 0.2163], ["As", 0.625, 0.375, 0.2163], ["As", 0.875, 0.125, 0.2163], ["As", 0.625, 0.875, 0.2163], ["As", 0.875, 0.625, 0.2163], ["Ga", 0.0, 0.25, 0.173], ["Ga", 0.25, 0.0, 0.173], ["Ga", 0.0, 0.75, 0.173], ["Ga", 0.25, 0.5, 0.173], ["Ga", 0.5, 0.25, 0.173], ["Ga", 0.75, 0.0, 0.173], ["Ga", 0.5, 0.75, 0.173], ["Ga", 0.75, 0.5, 0.173], ["As", 0.125, 0.125, 0.1298], ["As", 0.375, 0.375, 0.1298], ["As", 0.125, 0.625, 0.1298], ["As", 0.375, 0.875, 0.1298], ["As", 0.625, 0.125, 0.1298], ["As", 0.875, 0.375, 0.1298], ["As", 0.625, 0.625, 0.1298], ["As", 0.875, 0.875, 0.1298], ["Ga", 0.0005, 0.0033, 0.0864], ["Ga", 0.2558, 0.2437, 0.0853], ["Ga", 0.0052, 0.4957, 0.0877], ["Ga", 0.2551, 0.747, 0.086], ["Ga", 0.5024, 0.9985, 0.0848], ["Ga", 0.7484, 0.2516, 0.0857], ["Ga", 0.501, 0.4998, 0.0878], ["Ga", 0.7495, 0.7487, 0.0862], ["As", 0.1321, 0.3764, 0.0449], ["As", 0.3771, 0.1163, 0.0386], ["As", 0.1354, 0.8814, 0.0421], ["As", 0.3798, 0.6205, 0.042], ["As", 0.6218, 0.3784, 0.0433], ["As", 0.8825, 0.1343, 0.041], ["As", 0.6345, 0.8789, 0.0409], ["As", 0.8737, 0.6095, 0.0431], ["Ga", 0.0212, 0.253, 0.9988], ["Ga", 0.2276, 0.0193, 0.992], ["Ga", 0.9741, 0.774, 0.016], ["Ga", 0.2728, 0.4737, 0.0001], ["Ga", 0.4894, 0.2613, 0.9986], ["Ga", 0.7829, 0.9948, 0.9976], ["Ga", 0.5233, 0.7293, 0.002], ["Ga", 0.7334, 0.5078, 0.9963], ["La", 0.7523, 0.3946, 0.812], ["B", 0.5078, 0.7305, 0.5535], ["O", 0.1951, 0.0867, 0.7219], ["La", 0.4973, 0.0231, 0.5735], ["O", 0.9449, 0.3711, 0.7804], ["O", 0.4075, 0.4271, 0.6884], ["B", 0.097, 0.4776, 0.6709], ["La", 0.5711, 0.7568, 0.6389], ["O", 0.8748, 0.1251, 0.8557], ["O", 0.6355, 0.6305, 0.9763], ["O", 0.7601, 0.9379, 0.7616], ["O", 0.1085, 0.7027, 0.7271], ["O", 0.4689, 0.005, 0.4852], ["La", 0.3706, 0.3652, 0.622], ["La", 0.2866, 0.293, 0.7302], ["O", 0.7531, 0.4372, 0.9469], ["La", 0.5112, 0.2623, 0.4986], ["La", 0.1786, 0.9063, 0.7555], ["O", 0.2492, 0.9939, 0.9376], ["O", 0.1162, 0.4045, 0.7037], ["O", 0.4639, 0.5329, 0.873], ["B", 0.2086, 0.6436, 0.9385], ["La", 0.688, 0.2515, 0.6001], ["O", 0.3117, 0.4785, 0.7627], ["O", 0.3142, 0.6981, 0.9502], ["O", 0.8916, 0.3655, 0.867], ["O", 0.3741, 0.9163, 0.7413], ["O", 0.5428, 0.6454, 0.7792], ["O", 0.2999, 0.2034, 0.6581], ["O", 0.9002, 0.1765, 0.6815], ["O", 0.6955, 0.3352, 0.5309], ["O", 0.2833, 0.6684, 0.8253], ["O", 0.1829, 0.5375, 0.9579], ["O", 0.9358, 0.9292, 0.8712], ["B", 0.5476, 0.2325, 0.8651], ["O", 0.0918, 0.7541, 0.8148], ["B", 0.5919, 0.2365, 0.755], ["O", 0.0559, 0.2913, 0.6138], ["O", 0.7443, 0.0159, 0.944], ["O", 0.3159, 0.9701, 0.5312], ["La", 0.8467, 0.1997, 0.5091], ["O", 0.5509, 0.6304, 0.5359], ["La", 0.7259, 0.5415, 0.5133], ["O", 0.1298, 0.89, 0.6584], ["La", 0.9998, 0.4894, 0.9058], ["O", 0.4276, 0.2473, 0.8711], ["O", 0.9125, 0.0061, 0.4904], ["La", 0.3126, 0.4389, 0.8313], ["La", 0.5597, 0.8252, 0.747], ["O", 0.1574, 0.3521, 0.8792], ["O", 0.8446, 0.3566, 0.4548], ["O", 0.4275, 0.216, 0.5628], ["O", 0.6169, 0.9008, 0.6834], ["O", 0.4715, 0.6905, 0.6961], ["La", 0.0695, 0.501, 0.5815], ["O", 0.7082, 0.7674, 0.863], ["O", 0.0029, 0.5342, 0.4849], ["B", 0.9869, 0.2559, 0.5822], ["B", 0.3891, 0.7789, 0.9305], ["B", 0.9003, 0.6966, 0.5885], ["O", 0.4836, 0.4546, 0.4795], ["O", 0.8224, 0.7851, 0.599], ["B", 0.7945, 0.6747, 0.8643], ["O", 0.5812, 0.1189, 0.6387], ["O", 0.904, 0.932, 0.7087], ["La", 0.1609, 0.8794, 0.8777], ["La", 0.5403, 0.4424, 0.9272], ["O", 0.2529, 0.251, 0.8004], ["La", 0.5743, 0.5109, 0.7271], ["B", 0.1637, 0.6581, 0.8229], ["La", 0.3447, 0.5677, 0.5184], ["O", 0.0185, 0.7097, 0.6012], ["O", 0.2446, 0.9717, 0.8206], ["B", 0.8409, 0.8728, 0.7382], ["O", 0.0717, 0.0923, 0.8795], ["La", 0.9837, 0.7561, 0.6731], ["O", 0.3922, 0.726, 0.567], ["B", 0.3707, 0.9344, 0.4956], ["La", 0.73, 0.8026, 0.9354], ["La", 0.7357, 0.0753, 0.6971], ["La", 0.4068, 0.0802, 0.8089], ["La", 0.9581, 0.6053, 0.7767], ["O", 0.5164, 0.1467, 0.741], ["O", 0.6502, 0.5991, 0.4486], ["O", 0.1447, 0.1589, 0.9818], ["O", 0.5804, 0.8261, 0.562], ["La", 0.2284, 0.1999, 0.9179], ["O", 0.5909, 0.1295, 0.8482], ["O", 0.2664, 0.4375, 0.5633], ["O", 0.1538, 0.0484, 0.5898], ["O", 0.182, 0.627, 0.4603], ["La", 0.7311, 0.9728, 0.8329], ["O", 0.3994, 0.9142, 0.6257], ["B", 0.1012, 0.6036, 0.4911], ["O", 0.4942, 0.8009, 0.9508], ["O", 0.577, 0.4345, 0.6115], ["La", 0.211, 0.1785, 0.5379], ["O", 0.6604, 0.5779, 0.6583], ["O", 0.9704, 0.3096, 0.9501], ["O", 0.3104, 0.2643, 0.4828], ["O", 0.7698, 0.4953, 0.7493], ["O", 0.1108, 0.5472, 0.8269], ["O", 0.1196, 0.1292, 0.4658], ["O", 0.374, 0.3679, 0.9735], ["O", 0.1903, 0.516, 0.6467], ["La", 0.2133, 0.8594, 0.5926], ["O", 0.8685, 0.5962, 0.5676], ["La", 0.2898, 0.6015, 0.7105], ["La", 0.4091, 0.0392, 0.6809], ["O", 0.543, 0.9115, 0.8133], ["La", 0.8882, 0.3651, 0.7076], ["O", 0.5829, 0.2491, 0.9539], ["O", 0.782, 0.7514, 0.4885], ["O", 0.8851, 0.1913, 0.5842], ["O", 0.5473, 0.3331, 0.7751], ["O", 0.876, 0.8565, 0.9838], ["O", 0.9855, 0.5207, 0.6635], ["La", 0.7843, 0.8924, 0.5356], ["B", 0.6538, 0.4672, 0.6423], ["B", 0.9598, 0.0464, 0.8702], ["O", 0.7127, 0.2275, 0.7493], ["O", 0.3406, 0.8334, 0.4751], ["O", 0.3684, 0.8187, 0.8927], ["O", 0.8484, 0.6597, 0.9015], ["O", 0.131, 0.6855, 0.9113], ["O", 0.8159, 0.604, 0.8316], ["O", 0.021, 0.293, 0.5428], ["O", 0.1362, 0.6333, 0.5298], ["La", 0.0457, 0.2622, 0.827], ["O", 0.6474, 0.1564, 0.4528], ["O", 0.6301, 0.321, 0.8738], ["La", 0.7843, 0.2399, 0.9216], ["La", 0.0928, 0.1069, 0.6579], ["La", 0.4825, 0.7155, 0.842], ["O", 0.8496, 0.7539, 0.7415], ["O", 0.6887, 0.0747, 0.5471], ["O", 0.721, 0.3777, 0.6599]]}, "structure_after_r2scan": {"lattice_angstrom": [[11.336, 0.0, 0.0], [0.0, 11.336, 0.0], [0.0, 0.0, 32.757]], "sites_fractional": [["Ga", 0.002, 0.0285, 0.4425], ["Ga", 0.2319, 0.2238, 0.4342], ["Ga", 0.9617, 0.4652, 0.4345], ["Ga", 0.2516, 0.7576, 0.4328], ["Ga", 0.5363, 0.0388, 0.4349], ["Ga", 0.7417, 0.2615, 0.4194], ["Ga", 0.5223, 0.5177, 0.4295], ["Ga", 0.7395, 0.7324, 0.4334], ["As", 0.122, 0.3719, 0.3938], ["As", 0.3774, 0.1224, 0.3905], ["As", 0.1149, 0.8833, 0.3955], ["As", 0.3779, 0.6323, 0.3901], ["As", 0.6136, 0.3824, 0.3816], ["As", 0.8793, 0.1255, 0.3885], ["As", 0.6302, 0.8811, 0.3936], ["As", 0.8782, 0.6226, 0.39], ["Ga", 0.0037, 0.2525, 0.3463], ["Ga", 0.2481, 0.9969, 0.3482], ["Ga", 0.0027, 0.7509, 0.3481], ["Ga", 0.2491, 0.5005, 0.3488], ["Ga", 0.4925, 0.2452, 0.3443], ["Ga", 0.7523, 0.9991, 0.3468], ["Ga", 0.5033, 0.7557, 0.3473], ["Ga", 0.7537, 0.5055, 0.3448], ["As", 0.125, 0.125, 0.3028], ["As", 0.375, 0.375, 0.3028], ["As", 0.125, 0.625, 0.3028], ["As", 0.375, 0.875, 0.3028], ["As", 0.625, 0.125, 0.3028], ["As", 0.875, 0.375, 0.3028], ["As", 0.625, 0.625, 0.3028], ["As", 0.875, 0.875, 0.3028], ["Ga", 0.0, 0.0, 0.2596], ["Ga", 0.25, 0.25, 0.2596], ["Ga", 0.0, 0.5, 0.2596], ["Ga", 0.25, 0.75, 0.2596], ["Ga", 0.5, 0.0, 0.2596], ["Ga", 0.75, 0.25, 0.2596], ["Ga", 0.5, 0.5, 0.2596], ["Ga", 0.75, 0.75, 0.2596], ["As", 0.125, 0.375, 0.2163], ["As", 0.375, 0.125, 0.2163], ["As", 0.125, 0.875, 0.2163], ["As", 0.375, 0.625, 0.2163], ["As", 0.625, 0.375, 0.2163], ["As", 0.875, 0.125, 0.2163], ["As", 0.625, 0.875, 0.2163], ["As", 0.875, 0.625, 0.2163], ["Ga", 0.0, 0.25, 0.173], ["Ga", 0.25, 0.0, 0.173], ["Ga", 0.0, 0.75, 0.173], ["Ga", 0.25, 0.5, 0.173], ["Ga", 0.5, 0.25, 0.173], ["Ga", 0.75, 0.0, 0.173], ["Ga", 0.5, 0.75, 0.173], ["Ga", 0.75, 0.5, 0.173], ["As", 0.125, 0.125, 0.1298], ["As", 0.375, 0.375, 0.1298], ["As", 0.125, 0.625, 0.1298], ["As", 0.375, 0.875, 0.1298], ["As", 0.625, 0.125, 0.1298], ["As", 0.875, 0.375, 0.1298], ["As", 0.625, 0.625, 0.1298], ["As", 0.875, 0.875, 0.1298], ["Ga", 0.9996, 0.0031, 0.0867], ["Ga", 0.254, 0.2444, 0.0854], ["Ga", 0.0027, 0.498, 0.0874], ["Ga", 0.2552, 0.7464, 0.0855], ["Ga", 0.501, 0.9988, 0.0847], ["Ga", 0.7468, 0.2528, 0.0859], ["Ga", 0.4997, 0.5009, 0.0872], ["Ga", 0.7478, 0.7493, 0.0858], ["As", 0.128, 0.3761, 0.0457], ["As", 0.3717, 0.1143, 0.039], ["As", 0.1327, 0.8805, 0.0422], ["As", 0.3778, 0.6189, 0.041], ["As", 0.6198, 0.3788, 0.043], ["As", 0.8782, 0.1321, 0.0425], ["As", 0.629, 0.8757, 0.0408], ["As", 0.8686, 0.6081, 0.042], ["Ga", 0.0126, 0.2527, 0.0003], ["Ga", 0.2171, 0.0198, 0.992], ["Ga", 0.9715, 0.773, 0.0157], ["Ga", 0.2658, 0.473, 0.9998], ["Ga", 0.4841, 0.2599, 0.0001], ["Ga", 0.776, 0.9917, 0.0002], ["Ga", 0.5189, 0.7294, 0.9996], ["Ga", 0.7251, 0.5106, 0.9941], ["La", 0.7324, 0.3686, 0.8128], ["B", 0.5159, 0.737, 0.5536], ["O", 0.1463, 0.08, 0.7205], ["La", 0.4864, 0.0254, 0.5761], ["O", 0.915, 0.3264, 0.7814], ["O", 0.3774, 0.4178, 0.6906], ["B", 0.0594, 0.4578, 0.6719], ["La", 0.5108, 0.7534, 0.6395], ["O", 0.835, 0.1049, 0.8533], ["O", 0.6284, 0.6318, 0.9737], ["O", 0.7197, 0.9212, 0.7604], ["O", 0.0816, 0.7079, 0.728], ["O", 0.4626, 0.0028, 0.4848], ["La", 0.3463, 0.3518, 0.6228], ["La", 0.2488, 0.2798, 0.7305], ["O", 0.7434, 0.4362, 0.9452], ["La", 0.5059, 0.2687, 0.5042], ["La", 0.1339, 0.9037, 0.7577], ["O", 0.2356, 0.0026, 0.937], ["O", 0.0741, 0.3595, 0.6967], ["O", 0.4386, 0.5152, 0.873], ["B", 0.1851, 0.6474, 0.9426], ["La", 0.7005, 0.2449, 0.6071], ["O", 0.2444, 0.4648, 0.7636], ["O", 0.2853, 0.7101, 0.955], ["O", 0.8765, 0.3461, 0.8686], ["O", 0.3317, 0.9193, 0.7471], ["O", 0.4949, 0.633, 0.7796], ["O", 0.2698, 0.1897, 0.6576], ["O", 0.8381, 0.1754, 0.6678], ["O", 0.6974, 0.3459, 0.5325], ["O", 0.2467, 0.6596, 0.8317], ["O", 0.1727, 0.5338, 0.958], ["O", 0.8728, 0.9118, 0.8784], ["B", 0.5248, 0.2212, 0.8654], ["O", 0.0567, 0.7457, 0.8173], ["B", 0.5512, 0.2316, 0.7554], ["O", 0.0627, 0.2915, 0.607], ["O", 0.7395, 0.022, 0.9471], ["O", 0.3051, 0.9616, 0.5289], ["La", 0.8344, 0.2068, 0.5086], ["O", 0.5573, 0.6463, 0.5309], ["La", 0.7308, 0.5463, 0.5119], ["O", 0.1034, 0.8927, 0.6561], ["La", 0.9789, 0.4815, 0.9058], ["O", 0.4069, 0.2381, 0.8748], ["O", 0.9077, 0.0147, 0.4882], ["La", 0.2816, 0.429, 0.8312], ["La", 0.5114, 0.8148, 0.7486], ["O", 0.1414, 0.3358, 0.8804], ["O", 0.8405, 0.3611, 0.4531], ["O", 0.3946, 0.2067, 0.5618], ["O", 0.5578, 0.9001, 0.6852], ["O", 0.4221, 0.6874, 0.6976], ["La", 0.073, 0.4993, 0.5761], ["O", 0.6772, 0.7454, 0.8622], ["O", 0.0014, 0.5377, 0.484], ["B", 0.9913, 0.2571, 0.5759], ["B", 0.3647, 0.7816, 0.9332], ["B", 0.9138, 0.7017, 0.5845], ["O", 0.4814, 0.4577, 0.4796], ["O", 0.8533, 0.8041, 0.5916], ["B", 0.7667, 0.6572, 0.863], ["O", 0.568, 0.1151, 0.6364], ["O", 0.853, 0.9198, 0.7039], ["La", 0.1369, 0.8771, 0.8815], ["La", 0.5305, 0.4369, 0.9263], ["O", 0.2309, 0.2352, 0.8015], ["La", 0.5493, 0.5012, 0.7273], ["B", 0.1272, 0.6506, 0.8281], ["La", 0.3482, 0.5832, 0.5169], ["O", 0.0267, 0.6951, 0.6024], ["O", 0.1942, 0.9748, 0.8225], ["B", 0.8018, 0.8604, 0.7361], ["O", 0.0209, 0.065, 0.8839], ["La", 0.9632, 0.752, 0.6718], ["O", 0.4016, 0.7261, 0.5691], ["B", 0.3667, 0.9286, 0.4946], ["La", 0.7422, 0.8114, 0.9306], ["La", 0.6887, 0.0634, 0.6965], ["La", 0.3688, 0.0698, 0.8093], ["La", 0.9286, 0.598, 0.7769], ["O", 0.4707, 0.1454, 0.7419], ["O", 0.6518, 0.6001, 0.4459], ["O", 0.139, 0.1618, 0.9849], ["O", 0.5842, 0.8316, 0.5658], ["La", 0.2374, 0.2126, 0.9233], ["O", 0.559, 0.1217, 0.8442], ["O", 0.2718, 0.4617, 0.5646], ["O", 0.1262, 0.0419, 0.5851], ["O", 0.1774, 0.6276, 0.4567], ["La", 0.6902, 0.9588, 0.831], ["O", 0.3662, 0.9129, 0.6247], ["B", 0.0997, 0.6093, 0.4886], ["O", 0.4732, 0.8014, 0.9509], ["O", 0.5526, 0.4103, 0.6104], ["La", 0.2016, 0.1602, 0.5324], ["O", 0.6045, 0.5742, 0.6548], ["O", 0.9554, 0.3091, 0.9528], ["O", 0.3111, 0.262, 0.4807], ["O", 0.7471, 0.4818, 0.7519], ["O", 0.0724, 0.5409, 0.8333], ["O", 0.1234, 0.1239, 0.4605], ["O", 0.3635, 0.3622, 0.9733], ["O", 0.1531, 0.5012, 0.6488], ["La", 0.1882, 0.8581, 0.5902], ["O", 0.8714, 0.6047, 0.5643], ["La", 0.251, 0.5884, 0.711], ["La", 0.3603, 0.0245, 0.6831], ["O", 0.5036, 0.8957, 0.8153], ["La", 0.8535, 0.3462, 0.7102], ["O", 0.5724, 0.2445, 0.9546], ["O", 0.7819, 0.7591, 0.4863], ["O", 0.8912, 0.1909, 0.5801], ["O", 0.5136, 0.332, 0.7749], ["O", 0.8741, 0.8591, 0.9848], ["O", 0.9539, 0.5184, 0.6742], ["La", 0.7782, 0.9002, 0.5341], ["B", 0.613, 0.4594, 0.6426], ["B", 0.9103, 0.0263, 0.8734], ["O", 0.6717, 0.2165, 0.7488], ["O", 0.3435, 0.8253, 0.4738], ["O", 0.3408, 0.8152, 0.8946], ["O", 0.8322, 0.6499, 0.8982], ["O", 0.0997, 0.6902, 0.9183], ["O", 0.7845, 0.5824, 0.8309], ["O", 0.0195, 0.296, 0.5366], ["O", 0.1348, 0.6463, 0.5265], ["La", 0.0234, 0.232, 0.8313], ["O", 0.6389, 0.1645, 0.4532], ["O", 0.6112, 0.3048, 0.8744], ["La", 0.7727, 0.2312, 0.9241], ["La", 0.0587, 0.1086, 0.6527], ["La", 0.453, 0.7016, 0.8456], ["O", 0.826, 0.7449, 0.7422], ["O", 0.6745, 0.0883, 0.5483], ["O", 0.6817, 0.3837, 0.6662]]}, "definitions": "The barrier for holes is the channel's valence edge less the insulator's, and that for electrons is the insulator's conduction edge less the channel's. By our own rule, the glass's valence edge passes over one filled level for every 20 anions, which in oxides usually puts it 0.2 to 0.7 eV under the highest, and with nitrogen can put it further. Its conduction edge passes over up to as many empty levels that are spread over fewer than ten atoms.", "run_times": ["r²SCAN and HSE06 on the channel's crystal in our DFT code (8 atoms): 46 s on 16 vCPUs (Intel Xeon).", "melt, quench and vibrations of the glass with PET-MAD, 6 runs (100 atoms): 1,218 to 2,133 s each on 4 vCPUs (AMD EPYC, Intel Xeon).", "r²SCAN relaxation of the glass in our DFT code, 6 runs (100 atoms): 133 to 934 s each on 16 vCPUs (AMD EPYC, Intel Xeon).", "levels of the glass in our DFT code, once with HSE06 and twice with dielectric-dependent PBE0, 6 runs (100 atoms): 219 to 405 s each on 16 vCPUs (AMD EPYC, Intel Xeon).", "melt and quench of the insulator on the channel with PET-MAD, 10 runs (225 atoms): 486 to 1,730 s each on 16 vCPUs (AMD EPYC, Intel Xeon).", "r²SCAN relaxation of the stack in our DFT code, 10 runs (225 atoms): 354 to 551 s each on 16 vCPUs (AMD EPYC)."]}